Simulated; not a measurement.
{"formula": "Na2MnSiO4", "space_group": "Pc", "property": "altermagnetism and spin splitting", "method": {"name": "r²SCAN+U (U = 1.7 eV on Mn)", "program": "dft", "known_error": "Its classing of a given order agreed with a second analysis for all 137 antiferromagnets in our tests, so it is as sure as the calculated order and structure."}, "notes": ["These values belong to the calculated collinear order, which may well not be the real one, and another order would have others.", "The remaining notes are on the crystal's structure and ground state.", "In our tests on oxides of divalent Mn or Ni, the gap in r²SCAN with a U was mostly too narrow, by up to 1.8 eV.", "r²SCAN+U can choose the wrong magnetic order, or give one to a crystal that really has none."], "values": {"is_altermagnet": false, "largest_spin_moment_within_a_sphere_μB": 4.04, "best_other_order_less_best_altermagnet_meV_per_magnetic_atom": -1.0}, "structure": {"cell": {"a": 5.327, "b": 5.636, "c": 8.753, "beta": 127.24}, "sites": [["Na", "2a", 0, 0.1642, 0], ["Na", "2a", 0.2517, 0.3187, 0.7554], ["Mn", "2a", 0.7369, 0.3181, 0.2472], ["Si", "2a", 0.4858, 0.1843, 0.5016], ["O", "2a", 0.1601, 0.2036, 0.4811], ["O", "2a", 0.4206, 0.2959, 0.3075], ["O", "2a", 0.5884, 0.0953, 0.0224], ["O", "2a", 0.7641, 0.3312, 0.6946]], "relaxed_in": "r²SCAN+U (U = 1.7 eV on Mn)", "starting_structure": "a calculated one from the Open Quantum Materials Database"}, "ground_state": {"method": "r²SCAN+U", "program": "dft", "energy_above_hull_meV_per_atom": 0, "magnetic_order": "antiferromagnetic"}, "notes_on_the_results": {"notes": ["In the calculated order, spins are parallel out to 4.83 Å, and opposed in all of the Mn–Mn pairs at 4.85 Å and in all at 5.33 Å. The real crystal's pattern can be another.", "It isn't an altermagnet, since a translation takes one spin's atoms to the other's, which makes the two spins' bands the same at every k-point. Of the orders that were searched, the best altermagnet lies 1 meV per Mn higher. That compares the best order of each sort on the structure and k-points of the search's rougher runs, and so leaves out what each gains by relaxing."]}}